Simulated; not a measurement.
{"formula": "SrPd2Au10", "space_group": "Fmmm", "property": "optical response and colour of a metal", "method": {"name": "r²SCAN", "program": "dft", "known_error": "In our tests on 21 metals, its reflectance near 633 nm missed the measured one by 4 percentage points in the median, but by 19 to 28 in copper, TiN and AuAl₂, and in an earlier test by 38 in VN."}, "notes": ["The spectrum is that of independent particles, without local fields or spin–orbit coupling. The free electrons' damping isn't calculated, but taken as 0.1 eV. The transitions between bands are smeared by 0.1 eV, and their lifetimes, which would smooth peaks and dips, are left out.", "A reflectance is a flat surface's at normal incidence, and the colour is that of its mirror reflection in daylight. They and ε are means over polarisations. The film is free-standing and has that mean ε, and the sunlight is AM1.5G. The sphere is far smaller than the wavelength, and a value for a range is a mean over photon energy.", "r²SCAN puts the filled d bands of Au too high, so any transitions from them begin too low, in a true metal by some tenths of an eV.", "The lowest plasmon is taken as the first energy at which ε₁ rises through zero with an ε₂ under 2, or under 5 if that zero is sharp."], "structure": {"cell": {"a": 5.671, "b": 13.171, "c": 13.167}, "sites": [["Sr", "4a", 0, 0, 0], ["Pd", "8d", 0.25, 0, 0.25], ["Au", "8e", 0.25, 0.25, 0], ["Au", "16m", 0, 0.1079, 0.3895], ["Au", "16m", 0, 0.1695, 0.1759]], "relaxed_in": "r²SCAN", "starting_structure": "a calculated one from the Alexandria database"}, "values": {"unscreened_plasma_energy_of_free_electrons_eV": 4.87, "least_unscreened_plasma_energy_over_polarisations_eV": 4.17, "polarisation_of_plasmon_and_onset": "along b", "lowest_plasmon_eV": null, "interband_onset_eV": null, "reflectance_percent": {"450 nm": 49, "550 nm": 55, "633 nm": 59, "650 nm": 60}, "permittivity_at_633_nm": {"ε1": -6.2, "ε2": 14}, "interband_ε2": {"0.5 eV": 48, "0.75 eV": 38, "1 eV": 44, "1.25 eV": 25, "1.5 eV": 18, "2 eV": 14, "3 eV": 10, "5 eV": 5.2}, "plasmonic_quality_−ε1/ε2_at_633_nm": 0.44, "colour_CIELAB": {"L*": 79, "a*": 1, "b*": 6, "C*": 6}, "sunlight_absorbed_by_an_opaque_piece_percent": 36, "daylight_through_a_10_nm_film_percent": 32, "width_of_hyperbolic_range_eV": 0.0, "absorption_of_a_small_sphere_in_water_um2_per_um3": {"400 to 700 nm": 22, "700 to 1350 nm": 5.0}, "mean_interband_ε2_from_800_to_2500_nm": 34}, "ground_state": {"method": "r²SCAN", "program": "dft", "energy_above_hull_meV_per_atom": 26, "magnetic_order": "none"}, "notes_on_the_results": {"notes": ["The free electrons' plasma energy is 4.87 eV (4.2 along a, 5.3 along b and 5.1 along c). The plasmon is given for light polarised along b, where the crystal conducts best. That polarisation's ε₁ first rises through zero at 6.88 eV, but with an ε₂ of 3.1 that is too damped to count as a plasmon. With such a loss a zero counts only if its width is under a fifth of its energy, and this one's width is 4.88 eV. That polarisation has no plasmon up to 24 eV.", "For light polarised along b, the ε₂ of the transitions between bands is already over 1 at 0.3 eV, the lowest energy that is looked at, so no onset is given.", "At 633 nm, depending on the polarisation, it reflects 57% along a, 61% along b and 59% along c, a contrast of 4 points.", "The absorption of a small sphere of it in water has no strong, clear peak between 0.5 and 5 eV, but rises to 87 μm² per μm³ by 5 eV. The sphere's plasmon needs ε₁ near −3.5 and a small ε₂.", "From 6.66 eV to 6.88 eV, ε₁ is negative for one polarisation and positive for another. But to count as hyperbolic it has to be larger in size than ε₂ in both, and no such range is 0.05 eV wide. Within that stretch it comes nearest at 6.73 eV, where ε is 0.00 + 2.7i along a, −0.14 + 3.3i along b and 0.14 + 3.1i along c."]}, "run_times": {"this_property": ["r²SCAN single point with independent-particle optics (13 atoms, 256 k-points, 128-point k-mesh for the optics, 207 bands, k·p interpolation between the k-points): 2.1 min on 4 vCPUs (AMD EPYC)."]}}